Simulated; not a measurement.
{"formula": "ZrMn3P2", "space_group": "C2/m", "property": "relaxed structure and formation energy", "method": {"name": "r²SCAN", "program": "dft", "known_error": "On magnetic metals in our tests, it missed measured formation enthalpies by 0.08 eV per atom and volumes by 2% on average. Its competing phases and elements may have used any of our builds. Put on one zero, their energies agreed within 0.13 meV per atom in nine of ten, but about one magnetic run in fifty ended in another state."}, "notes": ["A learned potential took the relaxation's first steps, and DFT finished it. No distortion of lower symmetry was looked for, except any that an order of spins or orbitals brings, so the crystal may be unstable against one.", "The hull is built from a list of measured and predicted phases of these elements, in the same method. Most of those were relaxed by a learned potential and then loosely by DFT, which in a few left the potential's cell as it was.", "In our tests the cohesive energies of 22 transition metals missed by 0.4 eV per atom on average, and a compound carries its elements' errors in proportion.", "The states at the Fermi level are averaged over about 0.1 eV.", "A label such as Zr1 counts that element's sites, in the structure's order.", "Our list of phases has no other structure of this formula, so none was compared.", "r²SCAN can give a metal moments that are too large, or that the real one lacks, and can choose the wrong order."], "structure": {"cell": {"a": 15.359, "b": 3.556, "c": 9.332, "beta": 106.53}, "sites": [["Zr", "2a", 0, 0, 0], ["Zr", "4i", 0.1511, 0, 0.6991], ["Mn", "2d", 0, 0.5, 0.5], ["Mn", "4i", 0.0449, 0, 0.3477], ["Mn", "4i", 0.2139, 0, 0.4006], ["Mn", "4i", 0.3211, 0, 0.0296], ["Mn", "4i", 0.38, 0, 0.7874], ["P", "4i", 0.2028, 0, 0.1482], ["P", "4i", 0.3596, 0, 0.5278], ["P", "4i", 0.4595, 0, 0.2086]], "relaxed_in": "r²SCAN", "before_relaxation": {"source": "a calculated one from the Alexandria database", "space_group": "C2/m", "cell": {"a": 15.018, "b": 3.615, "c": 9.141, "beta": 106.87}, "sites": [["Zr", "2a", 0, 0, 0], ["Zr", "4i", 0.1567, 0, 0.6985], ["Mn", "2d", 0, 0.5, 0.5], ["Mn", "4i", 0.0443, 0, 0.3446], ["Mn", "4i", 0.2111, 0, 0.3923], ["Mn", "4i", 0.3201, 0, 0.0253], ["Mn", "4i", 0.3791, 0, 0.7924], ["P", "4i", 0.2017, 0, 0.139], ["P", "4i", 0.3568, 0, 0.5315], ["P", "4i", 0.4597, 0, 0.2123]]}}, "values": {"formation_energy_eV_per_atom": -0.781, "energy_above_hull_meV_per_atom": 68, "cohesive_energy_eV_per_atom": 4.47, "band_gap_eV": 0.0, "states_at_fermi_level_per_eV_per_atom": 0.42, "unenhanced_sommerfeld_coefficient_mJ_per_K2_per_mol_of_atoms": 1.0, "density_g_per_cm3": 6.48, "volume_Å3_per_atom": 13.57, "magnetic_order": "ferrimagnetic", "kind_of_order_is_decided_in_this_method": true, "net_moment_μB_per_formula_unit": 3.14, "dimensions_of_bonding": 3, "is_polar": false, "nearest_neighbours_Å": {"Mn–P": 2.21, "Zr–P": 2.73}, "neighbours": {"Zr1": "6 P (4 at 2.83 and 2 at 3.03 Å), 10 Mn (4 at 2.90, 2 at 3.12 and 4 at 3.35 Å) and 2 Zr at 3.56 Å [ZrP₆ octahedron, angles 78 to 102°]", "Zr2": "6 P (2 at 2.73, 2 at 2.76 and 2 at 2.90 Å), 11 Mn at 2.92 to 3.43 Å and 2 Zr at 3.56 Å [ZrP₆ trigonal prism]", "Mn1": "4 P (2 at 2.24 and 2 at 2.61 Å), 4 Mn at 2.49 Å and 4 Zr at 3.09 Å", "Mn2": "4 P (2 at 2.37 and 2 at 2.39 Å), 5 Mn (2 at 2.49, 1 at 2.50 and 2 at 2.63 Å) and 3 Zr (1 at 2.92, 1 at 3.12 and 1 at 3.22 Å)", "Mn3": "4 P (1 at 2.21, 2 at 2.30 and 1 at 2.31 Å), 5 Mn (1 at 2.50, 2 at 2.58 and 2 at 2.62 Å) and 3 Zr (2 at 3.07 and 1 at 3.20 Å) [MnP₄ tetrahedron, angles 101 to 113°]", "Mn4": "4 P (1 at 2.30, 1 at 2.38 and 2 at 2.39 Å), 3 Mn (1 at 2.66 and 2 at 2.75 Å) and 5 Zr (2 at 3.02, 2 at 3.35 and 1 at 3.43 Å) [MnP₄ tetrahedron, angles 96 to 116°]", "Mn5": "4 P (1 at 2.35, 2 at 2.36 and 1 at 2.45 Å), 5 Mn (2 at 2.62, 2 at 2.63 and 1 at 2.66 Å) and 3 Zr (2 at 2.90 and 1 at 3.37 Å)", "P1": "6 Mn at 2.31 to 2.39 Å and 3 Zr (2 at 2.90 and 1 at 3.03 Å)", "P2": "7 Mn at 2.21 to 2.39 Å and 2 Zr at 2.73 Å", "P3": "5 Mn at 2.30 to 2.61 Å and 4 Zr (2 at 2.76 and 2 at 2.83 Å)"}, "lowest_mixture_of_other_formulas": [{"formula": "ZrMn5P3", "space_group": "P2_1/m", "share_of_atoms": 0.75, "formation_energy_eV_per_atom": -0.767, "structure_is_by_analogy": true}, {"formula": "ZrMnP", "space_group": "Pnma", "share_of_atoms": 0.25, "formation_energy_eV_per_atom": -1.096, "structure_is_from": "the Materials Project"}], "energy_above_that_mixture_meV_per_atom": 68}, "notes_on_the_results": {"notes": ["Through its 6 P, Zr1 shares edges with 4 Zr and 10 Mn, and corners with 8 Zr (Zr–P–Zr 141 to 153°) and 12 Mn. Through its 6 P, Zr2 shares faces with 2 Zr, edges with 1 Zr and 11 Mn, and corners with 4 Zr (Zr–P–Zr 141 to 153°) and 14 Mn. Through its 4 P, each Mn shares edges with 3 to 5 Zr and 3 to 7 Mn, and corners with 3 to 6 Zr and 6 to 13 Mn (Mn–P–Mn 96 to 143°).", "The formation energy is relative to ω-Zr (lower in r²SCAN than its usual form), antiferromagnetic δ-Mn (lower in r²SCAN than its usual form) and black P (measured enthalpies usually start from red P or else from white P, which lies higher)."]}, "run_times": {"relaxation_and_ground_state": ["The learned potential PET-OMat, first guess at the structure, which DFT may not use (18 atoms): 8 s on 4 vCPUs (AMD EPYC).", "r²SCAN single point (18 atoms, 60 k-points, spin-polarised): 30 s on 4 vCPUs (Intel Xeon).", "r²SCAN single point, 71 runs: from 9 s to 95 s (both of those: 18 atoms, 225 k-points, spin-polarised, light settings) on 16 vCPUs, summing to 43 min.", "r²SCAN relaxation, 3 runs (18 atoms, spin-polarised): from 32 s (180 k-points, 9 steps) to 63 s (180 k-points, 6 steps) on 16 vCPUs, summing to 2.5 min.", "r²SCAN single point (18 atoms, 180 k-points, spin-polarised, light settings): 30 s on 16 vCPUs (AMD EPYC).", "r²SCAN relaxation, with its SCF unconverged (36 atoms, 90 k-points, spin-polarised, 1 step): 8.4 min on 16 vCPUs (Intel Xeon).", "r²SCAN relaxation (36 atoms, 90 k-points, spin-polarised, 9 steps): 25 min on 32 vCPUs (AMD EPYC).", "r²SCAN single point with band energies (18 atoms, 432 k-points, bands at 282 k-points, spin-polarised): 34 s on 16 vCPUs (AMD EPYC).", "Together these used 28 vCPU-hours."]}}